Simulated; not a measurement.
{"material": "P6/mmm YSi₂(10-11) on P4/mmm TaRu(111)", "family": "joints between two conductors", "design": {"substrate": "TaRu", "film": "YSi2 P6/mmm", "fit": 1}, "method": "One abrupt interface between two stoichiometric slabs in vacuum, at 0 K, with the film strained to the substrate. Indices are on the axes of each space group's standard setting. Each crystal was relaxed beforehand in r²SCAN+rVV10 in VASP. The learned potential PET-MAD ranked its faces and endings, and with D3 chose the arrangement, and but for magnetic metals and some other magnets set the film's thinning and inner displacements and each slab's far face, which DFT holds as they are. r²SCAN+rVV10 in our DFT code (PAW, 480 eV, dipole correction) relaxed up to 6 Å on each side of the interface, and the same atoms of each slab alone, for up to three pairs of endings. The values are those of the pair with the highest work of separation less the cost of its two cuts, which is the potential's less what the bare slabs gain in DFT.", "check_against_measurements": {"summary": "The works were compared with published values for 30 pairs. The 6 pairs of solid elements, whose values rest on estimated surface energies, were 0.27 J/m² off (root mean square), but the 24 of a metal on a carbide, nitride or boride, mostly measured as liquid drops and then raised by 28% (the median by which the solid metals' calculated surface energies exceed their liquids' measured surface tensions), were 1.3 J/m² too high on average, and their differences hardly beat predicting none (1.15 against 1.26 J/m²). The work functions of 41 faces, nearly all of elements, were 0.31 eV off, and 0.11 eV too low on average. Works between other compounds, and the distance, are unchecked. About a fifth of the library was added after this comparison: most of its magnets, ordered alloys and semimetals, every crystal of over 24 atoms, and those with Pr, Nd or a noble gas.", "properties": {"work of separation": {"bar": "missed, with an error in a change of 1.18 J/m², against a bar of 0.45 and 1.44 for predicting no change", "least_change_taken_as_resolved": "1.45 J/m²"}, "contact potential": {"bar": "missed, with an error in a change of 0.41 eV, against a bar of 0.30 and 0.82 for predicting no change", "least_change_taken_as_resolved": "0.45 eV"}}}, "warnings": ["Nothing tests how far the two crystals would react in time, or whether this interface could be grown. Other faces, endings or oxygen contents can give very different values."], "caution": "Some of these results are doubtful; see the notes after them.", "substrate": {"formula": "TaRu", "space_group": "P4/mmm", "lattice_lengths_A": [3.042, 3.042, 3.378], "face": "(111)", "cells_in_the_ending": 1, "outer_planes_before_relaxing": "Ru, Ta at 0.9 Å, Ru at 1.8 Å, Ta at 2.7 Å", "on_the_relaxed_bare_face": "each element's outermost atom lies at a depth of 0.0 Å for Ru and 0.6 Å for Ta", "bare_work_function_eV": 4.55}, "film": {"formula": "YSi2", "space_group": "P6/mmm", "lattice_lengths_A": [4.067, 4.067, 3.975], "face": "(10-11)", "cells_in_the_ending": 1, "outer_planes_before_relaxing": "Si, Y at 0.4 Å, Si at 0.9 Å, Si at 2.6 Å", "on_the_relaxed_bare_face": "each element's outermost atom lies at a depth of 0.0 Å for Si and 0.7 Å for Y", "note": "The lattice lengths are the unstrained crystal's, and the bare levels the strained film's.", "bare_work_function_eV": 4.09}, "fit": "4 cells of YSi₂(10-11) on 5 of TaRu(111), with [01-1-1] along [11-2], in 86.1 Å² and 130 atoms; the film is strained by +0.9% and −1.2% in the plane and +0.5% along its normal", "values": {"work_of_separation_J_per_m2": 3.85, "shortest_distance_across_A": 2.34, "contact_potential_eV": -0.46}, "standard_errors": {}, "definitions": {"work_of_separation_J_per_m2": "The energy to part the interface into two relaxed slabs, with the film still strained.", "shortest_distance_across_A": "The shortest distance between an atom of the substrate and one of the film.", "contact_potential_eV": "The film's work function less the substrate's, on the bare faces that join."}, "search": ["the learned potential PET-MAD, with D3's dispersion, relaxed 32 placings of 2 pairs of endings, and has a work of separation of 3.93 J/m² for this one", "TaRu ends, before relaxing and in one cell of its face, in Ru, Ta at 0.9 Å, Ru at 1.8 Å, Ta at 2.7 Å", "YSi₂ ends, before relaxing and in one cell of its face, in Si, Y at 0.4 Å, Si at 0.9 Å, Si at 2.6 Å"], "other_endings": ["in the same DFT with TaRu ending in Ta, Ru at 0.9 Å, Ta at 1.8 Å, Ru at 2.7 Å, which ranks 0.65 J/m² behind: contact potential +0.96 eV and work of separation 3.22 J/m², with a bare work function of 3.13 eV for TaRu and Si–Ru nearest across (its joined cell's furthest atom, of Si, moved 1.80 Å; less sure, for a rearranged joined cell and the start of a reaction or of mixing)"], "bonding": "shortest distance across 2.34 Å (Si–Ru, the film's atom first); contacts within 1.17 times their covalent radii and 0.7 Å of both atoms' shortest: Si–Ru 18.6 per nm² at 2.34–2.81 Å, Si–Ta 10.4 per nm² at 2.77–3.06 Å, Y–Ru 2.3 per nm² at 2.89–2.93 Å, Y–Ta 4.6 per nm² at 3.09–3.32 Å", "structure": {"cell_A": [[0.0, 8.01, 0.0], [-10.755, 4.005, 0.0], [0.0, 0.0, 38.4]], "symbols": "Ta Ru Ta Ru Ta Ru Ta Ru Ta Ru Ta Ru Ta Ru Ta Ru Ta Ru Ta Ru Ta Ru Ta Ru Ta Ru Ta Ru Ta Ru Ta Ru Ta Ru Ta Ru Ta Ru Ta Ru Ta Ru Ta Ru Ta Ru Ta Ru Ta Ru Ta Ru Ta Ru Ta Ru Ta Ru Ta Ru Ta Ru Ta Ru Ta Ru Ta Ru Ta Ru Si Y Si Si Y Si Si Y Si Si Y Si Si Y Si Si Y Si Si Y Si Si Y Si Si Y Si Si Y Si Si Y Si Si Y Si Si Y Si Si Y Si Si Y Si Si Y Si Si Y Si Si Y Si Si Y Si Si Y Si", "substrate_atoms": 70, "positions_from_the_learned_potential_A": [[-6.45, 8.49, 6.92], [-4.3, 1.79, 7.72], [-6.45, 3.13, 8.36], [-6.45, 8.47, 9.46], [-4.3, 1.85, 10.33], [-6.45, 3.19, 11.18], [-6.45, 8.63, 12.15], [-4.3, 2.04, 13.06], [-6.41, 3.45, 13.92], [-6.45, 8.88, 14.96], [-4.32, 2.22, 15.76], [-6.44, 3.57, 16.64], [-6.42, 8.98, 17.86], [-4.13, 2.39, 18.27], [-4.3, 4.48, 6.92], [-2.15, 5.8, 7.72], [-4.3, 7.14, 8.36], [-4.3, 4.47, 9.46], [-2.15, 5.86, 10.33], [-4.3, 7.19, 11.18], [-4.3, 4.62, 12.15], [-2.15, 6.05, 13.06], [-4.31, 7.46, 13.96], [-4.31, 4.88, 14.93], [-2.23, 6.19, 15.82], [-4.28, 7.66, 16.7], [-4.3, 5.01, 17.78], [-2.09, 6.6, 18.56], [-2.15, 8.49, 6.92], [-10.75, 5.8, 7.72], [-2.15, 3.13, 8.36], [-2.15, 8.47, 9.46], [-10.75, 5.86, 10.33], [-2.15, 3.19, 11.18], [-2.15, 8.63, 12.15], [-0.0, 2.04, 13.06], [-2.14, 3.43, 13.86], [-2.15, 0.83, 14.87], [-10.64, 6.21, 15.75], [-2.09, 3.46, 16.44], [-2.02, 0.99, 17.61], [-0.01, 2.57, 18.5], [-10.75, 8.49, 6.92], [-8.6, 9.8, 7.72], [-10.75, 11.14, 8.36], [-10.75, 8.47, 9.46], [-8.6, 9.86, 10.33], [-0.0, 7.19, 11.18], [0.0, 4.62, 12.15], [-8.6, 10.05, 13.06], [-0.04, 7.43, 13.86], [-0.01, 4.87, 14.86], [-8.55, 10.21, 15.78], [-0.05, 7.49, 16.45], [-0.09, 5.06, 17.59], [-8.75, 10.39, 18.34], [-8.6, 4.48, 6.92], [-6.45, 5.8, 7.72], [-8.6, 7.14, 8.36], [-8.6, 4.47, 9.46], [-6.45, 5.86, 10.33], [-8.6, 7.19, 11.18], [-8.6, 4.62, 12.15], [-6.45, 6.05, 13.06], [-8.6, 7.44, 13.96], [-8.6, 4.71, 14.8], [-6.51, 6.23, 15.74], [-8.66, 7.76, 16.74], [-8.72, 4.94, 17.56], [-6.52, 6.27, 18.19], [-0.93, 5.96, 31.48], [-1.2, 0.84, 30.75], [-9.62, 10.83, 30.67], [-3.23, 7.96, 28.7], [-0.86, 5.91, 28.29], [-1.24, 0.9, 27.84], [-0.02, 7.87, 26.11], [-3.09, 7.86, 25.66], [-0.77, 5.85, 25.22], [-10.26, 8.85, 23.51], [-10.7, 11.83, 23.04], [-3.01, 7.74, 22.7], [-1.86, 6.76, 20.95], [-4.81, 6.96, 20.34], [-10.7, 11.76, 19.06], [-6.31, 7.96, 31.48], [-6.58, 2.84, 30.75], [-4.25, 8.83, 30.67], [-8.6, 9.96, 28.7], [-6.24, 7.92, 28.29], [-6.62, 2.9, 27.84], [-5.4, 9.87, 26.11], [-8.46, 9.86, 25.66], [-6.15, 7.85, 25.22], [-5.05, 6.87, 23.42], [-5.36, 9.89, 23.11], [-8.34, 9.86, 22.47], [-7.64, 9.21, 20.24], [-10.53, 8.92, 20.63], [-5.3, 9.81, 20.26], [-3.62, 2.95, 31.48], [-3.89, 5.85, 30.75], [-1.56, 3.82, 30.67], [-5.92, 4.96, 28.7], [-3.55, 2.91, 28.29], [-3.93, 5.9, 27.84], [-2.71, 4.87, 26.11], [-5.77, 4.86, 25.66], [-3.46, 2.84, 25.22], [-2.24, 1.8, 23.54], [-2.66, 4.78, 23.05], [-5.6, 4.81, 22.46], [-4.09, 4.0, 20.36], [-7.31, 4.13, 20.26], [-2.1, 3.89, 18.86], [-9.0, 4.96, 31.48], [-9.27, 7.85, 30.75], [-6.94, 5.83, 30.67], [-0.54, 2.96, 28.7], [-8.93, 4.91, 28.29], [-9.31, 7.9, 27.84], [-8.09, 6.87, 26.11], [-0.4, 2.85, 25.66], [-8.84, 4.84, 25.22], [-7.6, 3.89, 23.42], [-8.07, 6.86, 23.0], [-0.29, 2.8, 22.59], [-9.92, 5.71, 20.7], [-2.22, 1.66, 20.67], [-8.42, 7.1, 19.31]], "relaxed_positions_A": [[-6.45, 8.49, 6.92], [-4.3, 1.79, 7.72], [-6.45, 3.13, 8.36], [-6.45, 8.47, 9.46], [-4.3, 1.85, 10.33], [-6.45, 3.19, 11.18], [-6.45, 8.63, 12.15], [-4.3, 2.04, 13.06], [-6.32, 3.52, 14.0], [-6.41, 9.07, 15.04], [-4.16, 2.39, 15.73], [-6.44, 3.73, 16.69], [-6.33, 9.14, 17.75], [-4.12, 2.53, 18.32], [-4.3, 4.48, 6.92], [-2.15, 5.8, 7.72], [-4.3, 7.14, 8.36], [-4.3, 4.47, 9.46], [-2.15, 5.86, 10.33], [-4.3, 7.19, 11.18], [-4.3, 4.62, 12.15], [-2.15, 6.05, 13.06], [-4.42, 7.53, 14.01], [-4.31, 5.07, 15.01], [-2.22, 6.36, 15.8], [-4.28, 7.74, 16.75], [-4.39, 5.11, 17.79], [-2.04, 6.65, 18.51], [-2.15, 8.49, 6.92], [-10.75, 5.8, 7.72], [-2.15, 3.13, 8.36], [-2.15, 8.47, 9.46], [-10.75, 5.86, 10.33], [-2.15, 3.19, 11.18], [-2.15, 8.63, 12.15], [0.0, 2.04, 13.06], [-2.09, 3.47, 14.04], [-2.16, 0.76, 14.77], [-10.76, 6.42, 15.73], [-2.12, 3.96, 16.72], [-2.03, 1.19, 17.51], [0.0, 2.74, 18.6], [-10.75, 8.49, 6.92], [-8.6, 9.8, 7.72], [-10.75, 11.14, 8.36], [-10.75, 8.47, 9.46], [-8.6, 9.86, 10.33], [-0.0, 7.19, 11.18], [0.0, 4.62, 12.15], [-8.6, 10.05, 13.06], [-0.01, 7.48, 13.89], [-0.0, 5.09, 14.97], [-8.53, 10.34, 15.78], [-0.01, 7.65, 16.49], [0.02, 5.21, 17.66], [-8.72, 10.63, 18.36], [-8.6, 4.48, 6.92], [-6.45, 5.8, 7.72], [-8.6, 7.14, 8.36], [-8.6, 4.47, 9.46], [-6.45, 5.86, 10.33], [-8.6, 7.19, 11.18], [-8.6, 4.62, 12.15], [-6.45, 6.05, 13.06], [-8.65, 7.49, 14.06], [-8.6, 4.75, 14.75], [-6.57, 6.39, 15.72], [-8.62, 7.93, 16.78], [-8.76, 5.17, 17.41], [-6.55, 6.45, 18.24], [-0.83, 5.98, 31.56], [-1.11, 0.87, 30.84], [-9.53, 10.86, 30.76], [-3.13, 7.99, 28.78], [-0.77, 5.94, 28.37], [-1.15, 0.92, 27.92], [0.08, 7.9, 26.19], [-2.99, 7.88, 25.75], [-0.68, 5.87, 25.3], [-10.16, 8.99, 23.58], [-10.65, 11.93, 23.16], [-2.92, 7.82, 22.76], [-1.85, 6.83, 20.95], [-4.75, 7.04, 20.43], [-10.71, 11.97, 18.99], [-6.21, 7.98, 31.56], [-6.49, 2.87, 30.84], [-4.15, 8.85, 30.76], [-8.51, 9.99, 28.78], [-6.15, 7.94, 28.37], [-6.53, 2.92, 27.92], [-5.3, 9.9, 26.19], [-8.37, 9.89, 25.75], [-6.06, 7.87, 25.3], [-4.96, 6.93, 23.47], [-5.24, 9.94, 23.18], [-8.2, 9.93, 22.53], [-7.64, 9.42, 20.18], [-10.44, 9.05, 20.73], [-5.27, 9.89, 20.31], [-3.52, 2.98, 31.56], [-3.8, 5.87, 30.84], [-1.46, 3.85, 30.76], [-5.82, 4.98, 28.78], [-3.46, 2.93, 28.37], [-3.84, 5.93, 27.92], [-2.61, 4.89, 26.19], [-5.68, 4.88, 25.75], [-3.37, 2.87, 25.3], [-2.18, 1.89, 23.58], [-2.58, 4.87, 23.15], [-5.55, 4.88, 22.53], [-4.17, 4.06, 20.47], [-7.33, 4.33, 20.28], [-2.08, 4.1, 19.12], [-8.9, 4.98, 31.56], [-9.17, 7.87, 30.84], [-6.84, 5.85, 30.76], [-0.44, 2.98, 28.78], [-8.83, 4.94, 28.37], [-9.22, 7.93, 27.92], [-7.99, 6.89, 26.19], [-0.3, 2.88, 25.75], [-8.74, 4.87, 25.3], [-7.55, 3.97, 23.47], [-8.01, 6.93, 23.18], [-0.22, 2.93, 22.71], [-9.9, 5.93, 20.82], [-2.17, 1.75, 20.71], [-8.47, 7.33, 19.26]], "largest_force_eV_per_A": 0.027}, "notes_on_the_results": {"warnings": ["The crystals have begun to react or mix, and the values include that. These atoms have lost at least half of their shortest bonds to their own crystal, and are bonded to the other: 1 Si of YSi₂ (from Si to Ru)."]}, "run_times": ["structure search with the learned potential PET-MAD and D3 (130 atoms): 189 s on 16 vCPUs (Intel Xeon).", "r²SCAN+rVV10 relaxation of a slab in our DFT code, 5 runs (60 to 130 atoms): 69 to 791 s each on 16 vCPUs (Intel Xeon).", "r²SCAN+rVV10 single point of a slab in our DFT code, 5 runs (60 to 130 atoms): 70 to 704 s each on 16 vCPUs (AMD EPYC, Intel Xeon)."]}